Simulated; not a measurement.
{"formula": "Li8TaO6", "space_group": "P-1", "property": "electronic permittivity and Born charges", "method": {"name": "HSE06 perturbation theory, with the ions held, on the structure from r²SCAN, in its magnetic order", "program": "dft", "known_error": "In our tests of HSE06 on 15 magnetic insulators, beside four in which it gave no value or didn't finish, the electronic permittivity was typically 6% from the measured one, and no crystal's mean error was much over 10%, except in two compounds of Eu, whose values were 20 and 51% too high, but no tested crystal had a moment on a 4d or 5d metal."}, "notes": ["The indices and the reflectance, at normal incidence, hold well below the gap and above the vibrations, and the polarisability is by Clausius and Mossotti's relation. A single permittivity is a mean over directions, and the single index and the reflectance follow from the mean electronic permittivity. The principal indices are listed lowest first, and the birefringence is their spread.", "Tensors have x along a and y in the plane of a and b, and a Born tensor is that of the atom at its site's listed position, with a row for each direction of the field. An element's sites are numbered in the structure's order.", "The structure's stability wasn't tested in HSE06.", "The values leave out spin–orbit coupling.", "The remaining notes are on the crystal's structure and ground state.", "The magnetic orders were compared without spin–orbit coupling, which is strong on Ta, and can change which is lowest.", "r²SCAN can choose the wrong magnetic order, or give one to a crystal that really has none."], "caution": "Some of these results are doubtful; see the notes after them.", "structure": {"cell": {"a": 5.33, "b": 5.446, "c": 5.932, "alpha": 91.01, "beta": 116.07, "gamma": 118.96}, "sites": [["Li", "2i", 0.1293, 0.2355, 0.636], ["Li", "2i", 0.2625, 0.4973, 0.3674], ["Li", "2i", 0.3009, 0.6301, 0.9745], ["Li", "2i", 0.4126, 0.8986, 0.6481], ["Ta", "1a", 0, 0, 0], ["O", "2i", 0.1291, 0.9052, 0.7542], ["O", "2i", 0.1541, 0.7629, 0.2442], ["O", "2i", 0.4783, 0.3917, 0.2388]], "relaxed_in": "r²SCAN", "starting_structure": "a calculated one from the Open Quantum Materials Database"}, "values": {"electronic_permittivity": 3.29, "refractive_index": 1.81, "principal_refractive_indices": [1.792, 1.817, 1.835], "birefringence": 0.043, "reflectance_below_the_gap": 0.084, "electronic_polarisability_Å3_per_formula_unit": 13.4, "electronic_permittivity_tensor": [[3.25, -0.01, 0.07], [-0.01, 3.3, -0.01], [0.07, -0.01, 3.32]], "born_charges_e": [{"site": "Li1", "mean": 1.0, "tensor": [[0.85, 0.18, -0.14], [0.15, 1.02, -0.04], [-0.03, 0, 1.13]]}, {"site": "Li2", "mean": 0.99, "tensor": [[0.83, -0.17, 0.05], [-0.15, 1.01, 0.13], [0.03, 0.02, 1.12]]}, {"site": "Li3", "mean": 1.05, "tensor": [[1.18, -0.02, -0.03], [0, 1.21, -0.02], [-0.01, -0.01, 0.76]]}, {"site": "Li4", "mean": 1.03, "tensor": [[1.14, 0.01, 0.17], [-0.01, 0.78, -0.1], [0.05, -0.02, 1.18]]}, {"site": "Ta", "mean": 4.15, "tensor": [[4.23, -0.06, -0.66], [-0.03, 3.99, 0.03], [-0.61, 0.04, 4.22]]}, {"site": "O1", "mean": -2.12, "tensor": [[-2.55, 0, 0.82], [-0.01, -1.65, -0.03], [0.7, -0.01, -2.16]]}, {"site": "O2", "mean": -2.01, "tensor": [[-1.79, 0.5, -0.27], [0.46, -2.15, 0.58], [-0.22, 0.53, -2.1]]}, {"site": "O3", "mean": -2.01, "tensor": [[-1.78, -0.46, -0.26], [-0.42, -2.21, -0.54], [-0.21, -0.53, -2.04]]}]}, "ground_state": {"method": "r²SCAN", "program": "dft", "energy_above_hull_meV_per_atom": 91, "magnetic_order": "antiferromagnetic"}, "notes_on_the_results": {"notes": ["Where the gap without exact exchange is narrow or closed, as it is here, HSE06's electronic permittivity can be far off.", "The remaining notes are on the crystal's structure and ground state.", "The crystal's relaxation began in space group R-3 with 15 atoms in the primitive cell, and didn't keep that symmetry.", "Without a U, the gap in r²SCAN of a compound with moments on an open d shell can be several times too narrow."]}, "run_times": {"this_property": ["HSE06 single point (30 atoms, 32 k-points, spin-polarised): 46 s on 16 vCPUs (AMD EPYC).", "HSE06 DFPT permittivity and Born charges with their ground state (30 atoms, 32 k-points, spin-polarised): 23 min on 32 vCPUs (AMD EPYC).", "Together these used 12 vCPU-hours."]}}